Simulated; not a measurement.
{"formula": "UPb", "space_group": "I4_1/amd", "property": "altermagnetism and spin splitting", "method": {"name": "r²SCAN", "program": "dft", "known_error": "Its classing of a given order agreed with a second analysis for all 137 antiferromagnets in our tests, so it is as sure as the calculated order and structure."}, "notes": ["These values belong to the calculated collinear order, which may well not be the real one, and another order would have others.", "The values leave out spin–orbit coupling.", "The remaining notes are on the crystal's structure and ground state.", "A real form can lie above another if it is made at high pressure or temperature. DFT can also misrank two forms, as r²SCAN puts rutile above anatase, and hcp Co above bcc.", "A partly filled 5f shell has several states in r²SCAN, and a calculation can end in one that is up to 0.1 eV per atom above the lowest, with another gap and another ranking of the magnetic orders. In our tests, r²SCAN's volumes for metals with moments on uranium ran from 4% too small to 7% too large.", "The moments on uranium are the spins alone, without the orbital moment, which opposes the spin and is usually as large or larger. The real moments on uranium, and their order, may be quite different, and in many such metals they vanish.", "DFT can miss strong correlation in the 5f bands of uranium, so the real states at the Fermi level may be quite different.", "r²SCAN can give a metal moments that are too large, or that the real one lacks, and can choose the wrong order."], "caution": "The crystal's structure or ground state is in some doubt; see the notes after the results.", "structure": {"origin_choice": 2, "cell": {"a": 4.617, "c": 11.023}, "sites": [["U", "4a", 0, 0.75, 0.125], ["Pb", "4b", 0, 0.25, 0.375]], "relaxed_in": "r²SCAN", "starting_structure": "a measured one from the Crystallography Open Database"}, "values": {"is_altermagnet": false, "largest_spin_moment_within_a_sphere_μB": 2.79}, "ground_state": {"method": "r²SCAN", "program": "dft", "energy_above_hull_meV_per_atom": 87, "magnetic_order": "antiferromagnetic"}, "notes_on_the_results": {"notes": ["In the calculated order, spins are opposed in 1/4 of the U–U pairs at 3.59 Å and in half at 4.62 Å. The real crystal's pattern can be another.", "It isn't an altermagnet, since a translation takes one spin's atoms to the other's, which makes the two spins' bands the same at every k-point. None of the orders that were searched is one.", "The remaining notes are on the crystal's structure and ground state.", "Its volume ends 7% larger than in the measured structure from which it began, which is beyond the usual error.", "The crystal lies 87 meV per atom above another structure of this formula, one built by analogy in space group P4/mmm.", "Relaxing the crystal in its magnetic order failed or led to another order, so its structure is not its own minimum."]}}